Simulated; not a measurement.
{"material": "I4/mmm NbGa₃(112) on P-3m1 Sb₂Te(0001)", "family": "joints between two conductors", "design": {"substrate": "Sb2Te", "film": "NbGa3", "fit": 1}, "method": "One abrupt interface between two stoichiometric slabs in vacuum, at 0 K, with the film strained to the substrate. Indices are on the axes of each space group's standard setting. Each crystal was relaxed beforehand in r²SCAN+rVV10 in VASP. The learned potential PET-MAD ranked its faces and endings, and with D3 chose the arrangement, and but for magnetic metals and some other magnets set the film's thinning and inner displacements and each slab's far face, which DFT holds as they are. r²SCAN+rVV10 in our DFT code (PAW, 480 eV, dipole correction) relaxed up to 6 Å on each side of the interface, and the same atoms of each slab alone, for up to three pairs of endings. The values are those of the pair with the highest work of separation less the cost of its two cuts, which is the potential's less what the bare slabs gain in DFT.", "check_against_measurements": {"summary": "The works were compared with published values for 30 pairs. The 6 pairs of solid elements, whose values rest on estimated surface energies, were 0.27 J/m² off (root mean square), but the 24 of a metal on a carbide, nitride or boride, mostly measured as liquid drops and then raised by 28% (the median by which the solid metals' calculated surface energies exceed their liquids' measured surface tensions), were 1.3 J/m² too high on average, and their differences hardly beat predicting none (1.15 against 1.26 J/m²). The work functions of 41 faces, nearly all of elements, were 0.31 eV off, and 0.11 eV too low on average. Works between other compounds, and the distance, are unchecked. About a fifth of the library was added after this comparison: most of its magnets, ordered alloys and semimetals, every crystal of over 24 atoms, and those with Pr, Nd or a noble gas.", "properties": {"work of separation": {"bar": "missed, with an error in a change of 1.18 J/m², against a bar of 0.45 and 1.44 for predicting no change", "least_change_taken_as_resolved": "1.45 J/m²"}, "contact potential": {"bar": "missed, with an error in a change of 0.41 eV, against a bar of 0.30 and 0.82 for predicting no change", "least_change_taken_as_resolved": "0.45 eV"}}}, "warnings": ["Nothing tests how far the two crystals would react in time, or whether this interface could be grown. Other faces, endings or oxygen contents can give very different values."], "caution": "Some of these results are doubtful; see the notes after them.", "substrate": {"formula": "Sb2Te", "space_group": "P-3m1", "lattice_lengths_A": [4.316, 4.316, 17.768], "face": "(0001)", "cells_in_the_ending": 1, "outer_planes_before_relaxing": "Sb, Sb at 1.5 Å", "on_the_relaxed_bare_face": "each element's outermost atom lies at a depth of 0.0 Å for Sb and 7.9 Å for Te", "bare_work_function_eV": 4.35}, "film": {"formula": "NbGa3", "space_group": "I4/mmm", "lattice_lengths_A": [3.779, 3.779, 8.69], "face": "(112)", "cells_in_the_ending": 1, "outer_planes_before_relaxing": "NbGa₃, NbGa₃ at 2.3 Å", "on_the_relaxed_bare_face": "each element's outermost atom lies at a depth of 0.0 Å for Ga and 0.5 Å for Nb", "note": "The lattice lengths are the unstrained crystal's, and the bare levels the strained film's.", "bare_work_function_eV": 4.4}, "fit": "3 cells of NbGa₃(112) on 5 of Sb₂Te(0001), with [1-31] along [1-100], in 80.7 Å² and 117 atoms; the film is strained by +2.4% and −3.6% in the plane and +0.3% along its normal", "values": {"work_of_separation_J_per_m2": 1.09, "shortest_distance_across_A": 2.79, "contact_potential_eV": 0.05}, "standard_errors": {"contact_potential_eV": 0.06}, "definitions": {"work_of_separation_J_per_m2": "The energy to part the interface into two relaxed slabs, with the film still strained.", "shortest_distance_across_A": "The shortest distance between an atom of the substrate and one of the film.", "contact_potential_eV": "The film's work function less the substrate's, on the bare faces that join.", "standard_errors": "Rough allowances for tied endings, a field in a slab, charge in r²SCAN's bands or a semimetal's gap on the k-mesh. They aren't statistical, and leave out the method's own error."}, "search": ["the learned potential PET-MAD, with D3's dispersion, relaxed 32 placings of 2 pairs of endings, and has a work of separation of 1.30 J/m² for this one", "Sb₂Te ends, before relaxing and in one cell of its face, in Sb, Sb at 1.5 Å", "NbGa₃ ends, before relaxing and in one cell of its face, in NbGa₃, NbGa₃ at 2.3 Å"], "other_endings": ["in the same DFT with Sb₂Te ending in Te, Sb at 1.7 Å, which ranks 0.23 J/m² behind: contact potential +0.00 eV and work of separation 0.87 J/m², with a bare work function of 4.40 eV for Sb₂Te and Nb–Te nearest across (its joined cell's furthest atom, of Ga, moved 0.39 Å)"], "bonding": "shortest distance across 2.79 Å (Nb–Sb, the film's atom first); contacts within 1.17 times their covalent radii and 0.7 Å of both atoms' shortest: Nb–Sb 5.0 per nm² at 2.79–3.13 Å, Ga–Sb 7.4 per nm² at 2.79–3.05 Å", "structure": {"cell_A": [[0.0, 7.475, 0.0], [-10.789, -3.738, 0.0], [0.0, 0.0, 43.2]], "symbols": "Te Sb Te Sb Te Sb Sb Sb Sb Te Sb Te Sb Te Sb Sb Sb Sb Te Sb Te Sb Te Sb Sb Sb Sb Te Sb Te Sb Te Sb Sb Sb Sb Te Sb Te Sb Te Sb Sb Sb Sb Nb Ga Ga Ga Nb Ga Ga Ga Nb Ga Ga Ga Nb Ga Ga Ga Nb Ga Ga Ga Nb Ga Ga Ga Nb Ga Ga Ga Nb Ga Ga Ga Nb Ga Ga Ga Nb Ga Ga Ga Nb Ga Ga Ga Nb Ga Ga Ga Nb Ga Ga Ga Nb Ga Ga Ga Nb Ga Ga Ga Nb Ga Ga Ga Nb Ga Ga Ga Nb Ga Ga Ga", "substrate_atoms": 45, "positions_from_the_learned_potential_A": [[-8.63, 2.49, 6.86], [-6.47, 1.25, 8.54], [-8.63, 0.0, 10.51], [-8.63, 2.49, 12.43], [-6.47, 1.25, 14.12], [-8.63, -0.0, 16.67], [-8.69, 2.45, 18.24], [-6.45, 1.3, 20.28], [-8.52, 0.04, 21.89], [-4.32, 2.49, 6.86], [-2.15, 1.25, 8.54], [-4.32, 0.0, 10.51], [-4.32, 2.49, 12.43], [-2.16, 1.25, 14.12], [-4.32, -0.0, 16.67], [-4.31, 2.5, 18.16], [-2.2, 1.3, 20.32], [-4.35, -0.03, 21.71], [-6.47, -1.24, 6.86], [-4.31, 4.99, 8.54], [-6.47, 3.74, 10.51], [-6.47, -1.25, 12.43], [-4.32, 4.98, 14.12], [-6.47, 3.74, 16.67], [-6.47, -1.25, 18.19], [-4.31, 5.02, 20.17], [-6.24, 3.72, 22.03], [-10.79, -1.24, 6.86], [-8.63, -2.49, 8.54], [-10.79, -3.74, 10.51], [0.0, 2.49, 12.43], [-8.63, -2.49, 14.12], [0.0, 0.0, 16.67], [-10.75, -1.28, 18.23], [-8.6, -2.52, 20.51], [-0.09, 0.01, 21.94], [-2.16, 6.23, 6.86], [-10.78, 1.25, 8.54], [-2.16, 3.74, 10.51], [-2.16, 6.23, 12.43], [0.0, 4.98, 14.12], [-2.16, 3.74, 16.67], [-2.17, 6.23, 18.2], [-10.77, 1.25, 20.46], [-2.43, 3.72, 22.03], [-8.58, 3.33, 35.73], [-10.36, -2.26, 36.34], [-7.63, -1.34, 35.93], [-5.88, 4.29, 35.9], [-0.51, 0.46, 33.58], [-9.59, 2.24, 33.6], [-6.82, 3.23, 33.62], [-8.64, -2.36, 33.63], [-6.88, 5.01, 31.31], [-8.68, -0.59, 31.31], [-9.57, 4.08, 31.32], [-7.78, 2.21, 31.31], [-9.64, -1.62, 29.09], [-7.83, 3.99, 29.01], [-8.74, 1.18, 29.04], [-10.53, 3.04, 29.05], [-8.83, 2.91, 26.77], [-10.52, -2.59, 26.8], [-7.88, -1.72, 26.79], [-6.13, 3.88, 26.64], [-7.99, 0.02, 24.63], [-9.81, 1.84, 24.24], [-7.18, 2.72, 24.45], [-8.82, -2.71, 24.51], [-4.98, -0.4, 35.73], [-6.77, 1.48, 36.34], [-4.03, 2.39, 35.93], [-2.28, 0.56, 35.9], [-7.71, 0.46, 33.58], [-6.0, -1.5, 33.6], [-3.23, -0.51, 33.62], [-5.05, 1.38, 33.63], [-3.28, 1.28, 31.31], [-5.08, 3.14, 31.31], [-5.98, 0.35, 31.32], [-4.18, 5.94, 31.31], [-6.04, 2.12, 29.05], [-4.25, 0.24, 29.0], [-5.15, 4.91, 29.01], [-6.93, -0.7, 29.03], [-5.21, -0.82, 26.72], [-6.95, 1.11, 26.79], [-4.3, 2.02, 26.72], [-2.52, 0.14, 26.75], [-4.35, 3.77, 24.47], [-6.07, -1.66, 24.09], [-3.37, -0.93, 24.39], [-5.31, 1.01, 24.41], [-1.38, 3.33, 35.73], [-3.17, 5.22, 36.34], [-0.44, 6.13, 35.93], [-9.48, 0.56, 35.9], [-4.11, 4.2, 33.58], [-2.4, 2.24, 33.6], [-10.42, -0.51, 33.62], [-1.45, 5.12, 33.63], [-10.48, 1.28, 31.31], [-1.49, 6.88, 31.31], [-2.38, 4.08, 31.32], [-0.58, 2.21, 31.31], [-2.45, 5.85, 29.06], [-0.66, 3.97, 29.03], [-1.55, 1.18, 29.04], [-3.36, 3.03, 29.02], [-1.64, 2.91, 26.77], [-3.37, 4.84, 26.72], [-0.7, 5.77, 26.82], [-9.73, 0.14, 26.77], [-0.7, 0.04, 24.65], [-2.6, 1.78, 24.22], [-10.69, -0.97, 24.47], [-1.59, 4.73, 24.52]], "relaxed_positions_A": [[-8.63, 2.49, 6.86], [-6.47, 1.25, 8.54], [-8.63, 0.0, 10.51], [-8.63, 2.49, 12.43], [-6.47, 1.25, 14.12], [-8.63, 0.0, 16.67], [-8.68, 2.48, 18.24], [-6.47, 1.32, 20.33], [-8.54, 0.08, 21.92], [-4.32, 2.49, 6.86], [-2.15, 1.25, 8.54], [-4.32, 0.0, 10.51], [-4.32, 2.49, 12.43], [-2.16, 1.25, 14.12], [-4.32, 0.0, 16.67], [-4.32, 2.51, 18.16], [-2.23, 1.3, 20.37], [-4.38, -0.03, 21.78], [-6.47, -1.24, 6.86], [-4.31, 4.99, 8.54], [-6.47, 3.74, 10.51], [-6.47, -1.25, 12.43], [-4.32, 4.98, 14.12], [-6.47, 3.74, 16.67], [-6.46, -1.25, 18.2], [-4.31, 5.02, 20.21], [-6.25, 3.75, 22.06], [-10.79, -1.24, 6.86], [-8.63, -2.49, 8.54], [-10.79, -3.74, 10.51], [0.0, 2.49, 12.43], [-8.63, -2.49, 14.12], [0.0, 0.0, 16.67], [-10.78, -1.26, 18.21], [-8.61, -2.49, 20.57], [-0.11, 0.04, 21.96], [-2.16, 6.23, 6.86], [-10.78, 1.25, 8.54], [-2.16, 3.74, 10.51], [-2.16, 6.23, 12.43], [0.0, 4.98, 14.12], [-2.16, 3.74, 16.67], [-2.18, 6.23, 18.21], [-10.79, 1.28, 20.49], [-2.41, 3.71, 22.07], [-8.58, 3.27, 35.8], [-10.37, -2.32, 36.41], [-7.64, -1.41, 36.0], [-5.88, 4.23, 35.98], [-0.52, 0.4, 33.66], [-9.6, 2.18, 33.67], [-6.83, 3.17, 33.69], [-8.65, -2.42, 33.7], [-6.88, 4.95, 31.38], [-8.68, -0.66, 31.38], [-9.58, 4.02, 31.39], [-7.78, 2.14, 31.38], [-9.65, -1.66, 29.13], [-7.83, 3.96, 29.07], [-8.75, 1.14, 29.1], [-10.55, 3.01, 29.11], [-8.83, 2.91, 26.85], [-10.53, -2.59, 26.81], [-7.89, -1.74, 26.82], [-6.15, 3.88, 26.66], [-7.98, 0.03, 24.67], [-9.81, 1.86, 24.3], [-7.23, 2.74, 24.47], [-8.84, -2.73, 24.54], [-4.98, -0.47, 35.8], [-6.77, 1.42, 36.41], [-4.04, 2.33, 36.0], [-2.29, 0.49, 35.98], [-7.71, 0.4, 33.66], [-6.0, -1.56, 33.67], [-3.23, -0.57, 33.69], [-5.05, 1.32, 33.7], [-3.29, 1.21, 31.38], [-5.09, 3.08, 31.38], [-5.98, 0.28, 31.39], [-4.19, 5.88, 31.38], [-6.04, 2.08, 29.11], [-4.26, 0.2, 29.06], [-5.15, 4.87, 29.07], [-6.95, -0.73, 29.1], [-5.22, -0.81, 26.75], [-6.96, 1.13, 26.83], [-4.31, 2.02, 26.77], [-2.52, 0.14, 26.81], [-4.38, 3.77, 24.49], [-6.06, -1.64, 24.15], [-3.37, -0.95, 24.47], [-5.36, 1.04, 24.46], [-1.39, 3.27, 35.8], [-3.17, 5.15, 36.41], [-0.44, 6.07, 36.0], [-9.48, 0.49, 35.98], [-4.11, 4.14, 33.66], [-2.41, 2.18, 33.67], [-10.43, -0.57, 33.69], [-1.46, 5.05, 33.7], [-10.48, 1.21, 31.38], [-1.49, 6.82, 31.38], [-2.39, 4.02, 31.39], [-0.59, 2.14, 31.38], [-2.46, 5.81, 29.1], [-0.67, 3.93, 29.08], [-1.55, 1.13, 29.1], [-3.37, 3.0, 29.08], [-1.64, 2.91, 26.8], [-3.4, 4.82, 26.76], [-0.7, 5.75, 26.85], [-9.73, 0.13, 26.8], [-0.72, 0.05, 24.68], [-2.66, 1.76, 24.3], [-10.69, -0.96, 24.48], [-1.59, 4.73, 24.57]], "largest_force_eV_per_A": 0.038}, "notes_on_the_results": {"warnings": ["Sb₂Te has few states at its Fermi level, which its faces, strain or doping can therefore move, and it's calculated without spin–orbit coupling. On this k-mesh its slab shows a gap of 0.13 eV, within which that level is unsure, and the standard errors allow half of it."]}, "run_times": ["structure search with the learned potential PET-MAD and D3 (117 atoms): 128 s on 16 vCPUs (AMD EPYC).", "r²SCAN+rVV10 relaxation of a slab in our DFT code, 5 runs (45 to 117 atoms): 41 to 401 s each on 16 vCPUs (Intel Xeon).", "r²SCAN+rVV10 single point of a slab in our DFT code, 3 runs (72 to 117 atoms): 148 to 632 s each on 60 vCPUs (AMD EPYC, Intel Xeon).", "r²SCAN+rVV10 single point of a slab in our DFT code, 2 runs (45 atoms): 90 to 252 s each on 16 vCPUs (AMD EPYC, Intel Xeon)."]}